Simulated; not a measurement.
{"material": "amorphous SiO₂/largely crystalline HfO₂ with an oxide layer of 50% Be and 50% Ti", "family": "dipole layers between amorphous silica and largely crystalline hafnia", "design": {"dopant": "Ti", "codopant": "Be", "share": 50}, "added_cations_1e14_per_cm2": {"Be": 3.63, "Ti": 3.63}, "method": "Learned potentials made this structure. NEP89 quenched the two films, and PET-MAD relaxed them, and then, with every mass set to 25 u, melted the middle of the stack at 5000 K, held it at 3200 K for 4.5 ps, cooled it to 1400 K in 9 ps and then to 100 K, and relaxed it. r²SCAN at 500 eV (PAW, Γ point, dipole correction) then relaxed it for up to 12 steps, towards 0.12 eV/Å. Atoms tagged 0 stayed where the potentials put them, and those tagged 2 moved as one body. The undoped stacks' and crystalline oxides' values were calculated beforehand in the DFT code, with the same PAW files. A threshold shift is the vacuum step of a blank, which is the same stack with a layer of HfO₂, less this stack's.", "check_against_measurements": "This method missed its check: for six elements, differences between mean shifts were 0.32 V off, where 0.25 was allowed and predicting no change gives 0.44. That supports a large change's direction, and not its size. The other quantities are unchecked. No measured shift was compared for Be. Measured with Ti alone, in other stacks: about +0.25 V for 1 nm of its oxide (Maeng et al., Applied Physics Letters 96, 082905, 2010).", "limits": "There is no silicon channel, gate metal or fixed charge, and the layer was put at the interface by hand. The potentials have no explicit long-range electrostatics. PET-MAD's energies favour large dipoles more than r²SCAN's do, so it probably exaggerates differences between layers. The slab's free faces can set its gap. The melt's height is fixed by an assumed volume for each oxide, which the added thickness mostly repeats.", "note": "This is one small glass. Its step scatters from glass to glass by 0.6 to 1.2 V, depending on the layer, so only the mean of many is a prediction. A state's shares are as the DFT code divides it among the atoms, and another division would give other shares.", "zero_of_the_shifts": "The blank only adds HfO₂ to HfO₂, which should shift nothing, yet its vacuum step lies 0.26 ± 0.05 V from that of the stack with no layer, for an unknown cause. So the zero of these shifts is unsure by about that much, and those from the blank were mostly more negative than the measured ones.", "threshold_shift_of_all_cells_V": {"mean": 0.081, "standard_error": 0.068, "cells": 128, "mean_from_the_stack_with_no_layer": 0.345}, "r2SCAN": {"vacuum_step_hafnia_less_silica_eV": -1.919, "slab_gap_eV": 3.017, "highest_filled_state_shares": {"Si": 0.04, "O": 0.93, "Hf": 0.0, "Be": 0.02, "Ti": 0.01}, "lowest_empty_state_shares": {"Si": 0.0, "O": 0.19, "Hf": 0.04, "Be": 0.0, "Ti": 0.77}, "threshold_shift_V": 0.078, "largest_force_left_eV_per_angstrom": 0.114, "dopants": {"Be": {"effective_coordination_number": 2.87, "oxygen_bond_angstrom": 1.534, "share_of_its_oxygens_on_Si": 0.64, "share_of_its_oxygens_on_Hf": 0.18}, "Ti": {"effective_coordination_number": 3.9, "oxygen_bond_angstrom": 1.853, "share_of_its_oxygens_on_Si": 0.38, "share_of_its_oxygens_on_Hf": 0.56}}, "Si_O_Si_bridges": 41, "oxygens_on_one_Si": 14, "O_O_bonds": 0}, "structure_from_the_learned_potentials": {"cell_angstrom": [10.5, 10.5, 28.0], "elements": "Si O O O O Si Si O O O Si O Si O O Si Si O Si Si O O O O O O O Si O O Si O O O O O O O Si O Si Si O O Si O Si O O O O Si O O O O Si O O O Si O O Si O O Si O O Si Si Si O O O O Hf O O Hf Hf O O O O O Hf O O O O O Hf O O O Hf O O O O O O Hf O O Hf Hf Hf O O O O O Hf O O Hf Hf Hf O O Hf O O Hf O O O O Hf Hf O O Hf O Hf O Hf Hf O Hf Hf O Be O Ti O O O Ti O O Be Ti Be O O O O O Ti O Be", "tags": "11111010010010001101010101001101001111001001101010010010000111100101101111211121121112111212112221221111212212122111111222222121212211222212222211111111111111111111", "positions_angstrom": [[9.68, 5.448, 12.462], [5.759, 8.699, 13.74], [1.609, 8.754, 11.599], [5.408, 6.17, 14.121], [0.093, 3.707, 15.506], [1.683, 9.349, 5.755], [9.193, 6.804, 9.532], [3.358, 4.165, 8.35], [4.925, 0.256, 5.512], [8.602, 8.151, 10.21], [9.61, 0.079, 5.939], [5.833, 0.377, 7.979], [2.901, 2.072, 11.281], [0.012, 7.313, 8.631], [5.95, 8.423, 5.183], [5.747, 9.278, 8.249], [7.84, 1.731, 9.769], [3.461, 5.197, 12.556], [7.364, 8.308, 6.027], [5.853, 1.844, 11.754], [2.105, 6.207, 7.598], [2.316, 1.772, 14.594], [8.967, 1.576, 5.761], [7.618, 3.339, 15.339], [4.511, 8.769, 7.303], [5.42, 8.765, 9.727], [7.072, 8.589, 7.61], [4.584, 9.181, 5.709], [7.803, 0.102, 10.031], [1.96, 3.288, 11.718], [1.116, 0.447, 8.06], [4.981, 0.645, 14.611], [8.209, 4.13, 6.451], [3.106, 8.949, 5.031], [3.546, 9.768, 13.001], [2.369, 7.582, 13.756], [6.286, 2.132, 10.231], [1.964, 0.825, 11.63], [8.014, 2.541, 6.683], [8.266, 6.064, 8.351], [5.648, 7.579, 14.88], [0.682, 6.831, 7.226], [0.907, 7.991, 6.148], [8.474, 9.452, 12.578], [5.07, 10.089, 13.364], [1.533, 2.036, 8.045], [8.676, 9.593, 10.958], [8.243, 2.182, 8.255], [1.764, 5.321, 10.243], [2.145, 10.183, 7.066], [6.48, 2.259, 6.275], [1.171, 10.135, 10.89], [10.131, 0.107, 7.496], [10.202, 5.732, 6.57], [9.192, 3.965, 12.991], [7.892, 6.78, 5.858], [8.597, 5.654, 6.802], [3.987, 2.076, 7.085], [8.492, 9.428, 5.619], [9.372, 5.824, 10.876], [2.029, 4.889, 11.794], [3.886, 6.399, 9.492], [8.824, 2.463, 10.769], [5.31, 1.259, 6.716], [0.48, 10.253, 5.06], [3.412, 2.003, 9.756], [3.064, 2.584, 8.283], [1.587, 10.171, 9.367], [10.11, 10.328, 10.912], [2.675, 5.5, 8.918], [2.124, 9.025, 13.122], [4.268, 5.039, 13.965], [8.723, 5.648, 16.749], [5.424, 5.171, 17.287], [1.942, 9.341, 21.155], [8.822, 10.451, 17.586], [7.249, 9.402, 16.886], [2.122, 5.781, 17.371], [8.94, 9.341, 21.153], [3.659, 9.382, 17.402], [1.75, 7.005, 18.981], [3.692, 9.015, 22.967], [3.671, 7.915, 18.709], [9.517, 8.701, 15.799], [9.231, 3.347, 18.018], [1.938, 1.369, 20.953], [7.344, 4.355, 17.479], [0.348, 5.522, 19.215], [3.713, 5.418, 19.336], [5.441, 4.09, 21.153], [4.253, 2.513, 16.656], [8.942, 4.093, 21.157], [5.487, 6.6, 18.863], [4.421, 7.919, 15.931], [3.691, 1.322, 22.908], [0.19, 6.574, 22.918], [3.693, 10.454, 21.437], [5.066, 3.627, 14.21], [7.191, 6.573, 22.913], [1.942, 4.093, 21.152], [2.112, 0.338, 17.264], [0.199, 0.782, 19.046], [3.676, 0.132, 19.229], [5.387, 1.343, 18.794], [0.194, 3.763, 22.966], [7.107, 7.633, 15.628], [5.441, 7.869, 22.543], [0.19, 10.456, 21.438], [2.229, 6.843, 15.528], [7.19, 3.764, 22.969], [6.888, 2.523, 18.193], [0.19, 9.017, 22.966], [8.939, 1.37, 20.957], [3.261, 5.063, 15.243], [3.554, 4.217, 17.656], [1.642, 3.287, 17.837], [3.868, 2.742, 19.102], [8.73, 1.522, 18.857], [0.146, 4.709, 17.311], [8.94, 7.87, 22.544], [8.942, 6.621, 20.959], [3.692, 6.573, 22.915], [5.44, 2.618, 22.543], [5.439, 1.368, 20.957], [0.191, 1.323, 22.91], [2.108, 1.617, 18.845], [7.189, 9.014, 22.968], [0.319, 6.334, 15.724], [5.439, 6.616, 20.96], [1.015, 9.918, 13.924], [8.941, 2.618, 22.542], [1.94, 7.87, 22.547], [6.586, 8.071, 18.222], [7.059, 5.299, 19.253], [0.192, 5.208, 21.444], [5.442, 9.34, 21.151], [3.692, 5.207, 21.442], [7.192, 1.322, 22.914], [0.281, 9.801, 17.214], [7.192, 5.205, 21.441], [1.94, 6.621, 20.962], [1.941, 2.618, 22.539], [7.192, 10.456, 21.44], [3.691, 3.764, 22.967], [1.127, 0.804, 14.636], [1.95, 8.529, 16.551], [9.085, 6.93, 15.362], [4.291, 2.209, 12.124], [0.499, 8.496, 18.678], [6.888, 2.683, 12.718], [3.987, 2.113, 14.924], [7.109, 0.329, 19.391], [7.614, 10.413, 15.096], [8.592, 2.649, 12.242], [9.351, 2.773, 14.766], [4.587, 7.584, 9.755], [5.907, 0.27, 12.168], [10.275, 0.96, 15.466], [5.467, 10.396, 17.251], [0.804, 5.488, 12.646], [9.055, 6.491, 13.587], [9.063, 10.306, 14.127], [9.161, 1.519, 13.331], [6.614, 3.244, 14.134]]}, "structure_after_r2SCAN": {"cell_angstrom": [10.5, 10.5, 28.0], "elements": "Si O O O O Si Si O O O Si O Si O O Si Si O Si Si O O O O O O O Si O O Si O O O O O O O Si O Si Si O O Si O Si O O O O Si O O O O Si O O O Si O O Si O O Si O O Si Si Si O O O O Hf O O Hf Hf O O O O O Hf O O O O O Hf O O O Hf O O O O O O Hf O O Hf Hf Hf O O O O O Hf O O Hf Hf Hf O O Hf O O Hf O O O O Hf Hf O O Hf O Hf O Hf Hf O Hf Hf O Be O Ti O O O Ti O O Be Ti Be O O O O O Ti O Be", "tags": "11111010010010001101010101001101001111001001101010010010000111100101101111211121121112111212112221221111212212122111111222222121212211222212222211111111111111111111", "positions_angstrom": [[9.626, 5.446, 12.403], [5.68, 8.659, 13.571], [1.379, 8.784, 11.601], [5.369, 6.144, 14.034], [0.066, 3.764, 15.318], [1.683, 9.349, 5.755], [9.18, 6.826, 9.504], [3.358, 4.165, 8.35], [4.925, 0.256, 5.512], [8.57, 8.173, 10.161], [9.61, 0.079, 5.939], [5.833, 0.377, 7.979], [2.83, 2.061, 11.259], [0.012, 7.313, 8.631], [5.95, 8.423, 5.183], [5.747, 9.278, 8.249], [7.777, 1.748, 9.74], [3.41, 5.181, 12.492], [7.364, 8.308, 6.027], [5.779, 1.843, 11.683], [2.105, 6.207, 7.598], [2.265, 1.835, 14.499], [8.967, 1.576, 5.761], [7.554, 3.35, 15.251], [4.511, 8.769, 7.303], [5.417, 8.768, 9.726], [7.072, 8.589, 7.61], [4.584, 9.181, 5.709], [7.692, 0.117, 9.995], [1.892, 3.286, 11.669], [1.116, 0.447, 8.06], [4.868, 0.571, 14.479], [8.209, 4.13, 6.451], [3.106, 8.949, 5.031], [3.478, 9.721, 12.799], [2.311, 7.583, 13.66], [6.223, 2.185, 10.176], [1.859, 0.84, 11.62], [8.014, 2.541, 6.683], [8.266, 6.064, 8.351], [5.581, 7.58, 14.749], [0.682, 6.831, 7.226], [0.907, 7.991, 6.148], [8.458, 9.486, 12.506], [4.986, 10.049, 13.205], [1.533, 2.036, 8.045], [8.617, 9.624, 10.878], [8.243, 2.182, 8.255], [1.717, 5.34, 10.212], [2.145, 10.183, 7.066], [6.48, 2.259, 6.275], [1.067, 10.17, 10.845], [10.131, 0.107, 7.496], [10.202, 5.732, 6.57], [9.081, 3.991, 12.926], [7.892, 6.78, 5.858], [8.597, 5.654, 6.802], [3.987, 2.076, 7.085], [8.492, 9.428, 5.619], [9.343, 5.842, 10.837], [1.966, 4.883, 11.749], [3.882, 6.384, 9.516], [8.76, 2.471, 10.74], [5.31, 1.259, 6.716], [0.48, 10.253, 5.06], [3.391, 1.983, 9.755], [3.064, 2.584, 8.283], [1.59, 10.156, 9.359], [10.018, 10.413, 10.768], [2.675, 5.5, 8.918], [2.045, 9.034, 13.056], [4.225, 5.017, 13.885], [8.642, 5.685, 16.593], [5.348, 5.186, 17.092], [1.853, 9.424, 20.942], [8.749, 10.469, 17.435], [7.153, 9.448, 16.773], [2.053, 5.758, 17.229], [8.851, 9.424, 20.94], [3.594, 9.384, 17.26], [1.642, 7.099, 18.755], [3.603, 9.098, 22.754], [3.613, 7.949, 18.592], [9.457, 8.75, 15.648], [9.168, 3.363, 17.807], [1.849, 1.452, 20.74], [7.263, 4.394, 17.299], [0.26, 5.595, 19.015], [3.652, 5.441, 19.136], [5.352, 4.173, 20.94], [4.247, 2.439, 16.58], [8.853, 4.176, 20.944], [5.398, 6.624, 18.669], [4.332, 7.928, 15.776], [3.602, 1.406, 22.694], [0.101, 6.658, 22.705], [3.604, 10.537, 21.224], [5.024, 3.614, 14.154], [7.102, 6.656, 22.7], [1.853, 4.176, 20.939], [2.029, 0.303, 17.052], [0.122, 0.819, 18.86], [3.593, 0.176, 19.018], [5.286, 1.416, 18.558], [0.105, 3.846, 22.753], [7.027, 7.677, 15.504], [5.352, 7.952, 22.33], [0.101, 10.539, 21.225], [2.168, 6.82, 15.414], [7.101, 3.847, 22.755], [6.821, 2.588, 18.06], [0.101, 9.1, 22.753], [8.85, 1.453, 20.743], [3.203, 5.038, 15.15], [3.481, 4.227, 17.502], [1.566, 3.284, 17.619], [3.749, 2.78, 18.959], [8.636, 1.562, 18.666], [0.079, 4.729, 17.144], [8.851, 7.953, 22.331], [8.853, 6.704, 20.746], [3.604, 6.656, 22.702], [5.352, 2.701, 22.33], [5.35, 1.452, 20.744], [0.102, 1.406, 22.696], [2.018, 1.629, 18.627], [7.1, 9.098, 22.754], [0.246, 6.378, 15.615], [5.35, 6.7, 20.746], [1.04, 9.925, 13.986], [8.852, 2.701, 22.329], [1.851, 7.954, 22.334], [6.491, 8.106, 18.068], [6.987, 5.357, 19.059], [0.102, 5.291, 21.231], [5.353, 9.423, 20.938], [3.603, 5.29, 21.229], [7.103, 1.405, 22.701], [0.189, 9.794, 17.094], [7.103, 5.288, 21.228], [1.851, 6.704, 20.749], [1.852, 2.701, 22.326], [7.103, 10.539, 21.227], [3.602, 3.847, 22.754], [1.1, 0.844, 14.624], [1.854, 8.388, 16.618], [9.013, 6.967, 15.242], [4.222, 2.194, 12.115], [0.308, 8.546, 18.604], [6.825, 2.63, 12.675], [3.951, 2.076, 14.824], [7.003, 0.37, 19.166], [7.525, 10.459, 14.975], [8.516, 2.659, 12.198], [9.301, 2.784, 14.686], [4.586, 7.581, 9.744], [5.824, 0.257, 12.033], [10.213, 1.01, 15.389], [5.38, 10.414, 17.069], [0.747, 5.461, 12.625], [8.994, 6.525, 13.485], [9.003, 10.331, 14.063], [9.146, 1.544, 13.253], [6.56, 3.243, 14.056]]}, "run_times": ["melt and quench of 2 cells with the learned potential PET-MAD, 64 runs (164 atoms): 2,217 to 6,527 s each on 4 vCPUs (AMD EPYC, Intel Xeon).", "r²SCAN relaxation, 128 runs (164 atoms): 104 to 839 s each on 16 vCPUs (AMD EPYC, Intel Xeon).", "HSE06 single point, 4 runs (164 atoms): 380 to 562 s each on 16 vCPUs (AMD EPYC)."]}